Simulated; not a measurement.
{"title": "A matched pair for the selective deposition of Ru: Ru(dmbd)(CO)₃, with no inhibitor, on Ru(0001) and on hydroxylated Si₃N₄", "precursor": "Ru(dmbd)(CO)₃ [tricarbonyl(2,3-dimethylbutadiene)ruthenium]", "co-reactant": "H₂ [hydrogen]", "series": ["Selective deposition: each precursor, with no inhibitor, on two surfaces. The first is bare Ru(0001), and the second is β-Si₃N₄(0001) with 6.0 OH and 6.0 NH per nm²", "Selective deposition: Ru(dmbd)(CO)₃ [tricarbonyl(2,3-dimethylbutadiene)ruthenium], with no inhibitor, on two surfaces. The first is bare Ru(0001), and the second is each member in turn"], "method": "Plane-wave PAW DFT, on periodic slabs. Learned potentials quenched any glass and proposed the poses and paths, and r²SCAN+rVV10 refined the lowest, so it gives the structures, bond lengths and charges. The other functionals' energies are single points on those structures, with hybrids only where the slab has a gap. A lower pose or path may exist, and only a few sorts of first reaction were searched.", "known_errors": "Such calculations failed our test of whether they predict a measured selectivity. A kinetic rule, which we fixed beforehand, turned their energies into a call of growth on one surface, on the other, or with no selectivity. It was right for 22 of 50 published cases (44%), where always saying “no selectivity” is right for 25. Of the 25 selective cases it got 6 and had 3 backwards, and it called 9 of the other 25 selective. Where all the functionals agreed it was right for 19 of 38. On 24 further cases it got 11, as does that same guess. This tests the slabs, the energies and that rule together, and says nothing of any one energy's accuracy. The simpler comparisons of rates that are given here weren't tested themselves, and neither they nor the methods' agreement should be read as a forecast of whether or where a film grows. Each surface is one small, ideal patch, which is taken to stay as it is. A rate is that of the most reactive site that was found, however scarce, so a face with few such sites can seem as reactive as one with many. Steps, grain boundaries, dirt, later reactions, the precursor's decomposition in the gas and the growth of nuclei are left out, so a ratio of first steps' rates isn't a film's selectivity. This method's transition states missed our check against measurements: r²SCAN+rVV10 put 18 of 19, mostly of small molecules on silicon and metals, lower against the gas than experiments do, and was off by 0.38 eV on average (76% of their mean size, or 3.7 decades in a rate at 250 °C), and rev-vdW-DF2 by 0.30 eV (59%). A second check judged r²SCAN+rVV10's mean errors by pass marks that we fixed beforehand. Its measurements are mostly of small molecules, and its desorptions mostly of weakly bound ones, near 200 K. The 55 free-energy barriers to desorption from metals were 22% off, mostly too high, which passes, but is no better than guessing one value for all (rev-vdW-DF2 was 30% off, mostly too low, and misses). Without Au and Ag r²SCAN+rVV10's error is 32%, which would miss. The 31 on bare oxides and graphite were 18% off, which passes (rev-vdW-DF2 was 29% off, and misses). The 20 prefactors of desorption were 1.5 decades off, mostly too high, which only just passes, but is no better than guessing one value for all. The 16 free-energy barriers to a first reaction on metals were 26% off, mostly too low, which misses (rev-vdW-DF2 was 26% off, mostly too low, and misses). The 14 free-energy barriers to a layer's decomposition on metals were 51% off, mostly too high, which misses, and is no better than guessing one value for all (rev-vdW-DF2 was 50% off, and misses). The worst was four times too high, in a perfect layer that left its fragments no free site, and 3 more layers gave no value. The 10 chances that a precursor reacts at a collision were 4.2 decades off, too high in 8, which misses, and is no better than guessing one value for all (rev-vdW-DF2 was 4.0 decades off, too high in 8, and misses). About half of those references are our estimates from the dose that saturates a face, whereas the calculation is for its best site. The 12 chances that H₂ or CH₄ reacts at a collision with a metal were 1.6 decades off, too high in 12, which passes (rev-vdW-DF2 was 1.0 decades off, too high in 10, and passes). The 43 full layers' densities were 27% off, which misses. On metals the outcome was right for 42 of 43 molecules that react on heating, and 18 of 27 that leave whole, which misses. Another 5 of its slowest cases hadn't ended. No rate was checked for a precursor of Mo, Ru or Hf, on a native oxide, or for any precursor on a layer. The hydroxylated Si₃N₄ slab isn't in its lowest form. The values here count from the slab as it was prepared, unless they say otherwise.", "definitions": "Energies are electronic ones, in eV, with no zero-point term. A binding energy, a top and a reaction energy count from the surface and the molecule apart, and are negative where they lie lower. A reaction's top is its highest saddle, or what stands in for one, and its products may lie higher still. Its barrier is that top above the whole molecule's bound state, as it's given. No barrier was searched between that state and the gas or a path's start, so the desorption barrier is taken as the binding's size. A reaction's values are those of the site where its path was followed, and its product may lie lower at another. A table of the fastest reaction's rates takes each method's own fastest at each temperature. A star marks what is bound to the surface, and ·H a molecule or ligand that has taken up a hydrogen.", "rates": {"about": "Rates are by transition-state theory, from each named method's energies on r²SCAN+rVV10's structures, with a value for each temperature. The spread is the range of the methods' logarithms. rev-vdW-DF2 and optB88-vdW are close kin, so their agreement shows little. Gases are ideal, with their translation, rigid rotation, symmetry number and spin. Calculated vibrations are r²SCAN+rVV10's harmonic ones, of the whole molecule and of the surface's light atoms that it engages. A small imaginary one counts as real, and any under 50 cm⁻¹ is raised to that. Estimated vibrations come from a rule of ours, which turns a gas's rigid motions into soft vibrations and is fitted to calculated ones, so their prefactors are only typical ones. On 919 calculated states, most of them outside that fit, it misses the free energy's thermal part by 12% on average (about 13-fold in a rate at 280 °C), and by far more with bulky ligands, so it's shifted to match a like calculated state where there is one. Every site is taken to cover 0.2 nm², to match the calculated one, to ignore its neighbours and to trap each molecule that strikes it while it's empty. Desorption follows from that by detailed balance. “At once” marks a constant over kT/h, about 10¹³ s⁻¹, where this theory fails and no spread is given. A reaction's rate is how fast an unreacted site is converted for good, if that were its only reaction. A product can fall back until its by-product leaves, or until a further step uses it up, which is assumed to take a second. Only the time that a site spends unreacted is counted, so a rate can exceed that step's. A reaction with no barrier, whose product lies below the bound molecule, is taken straight from the gas, with no wait as that molecule, so its rate is an upper limit. An H atom that splits off an arriving molecule on a metal is assumed not to return. The rate includes the wait for a molecule, so it can't exceed the collisions, and methods that all reach that limit may still differ on the barrier. Tunnelling, other conformers and a weakly bound molecule's free gliding are left out, so the spread isn't the whole error. These are single steps on an ideal face, and not rates of growth.", "celsius": [150, 250, 350], "pressures_Pa": {"precursor": 10, "co-reactant": 100}}, "surfaces": {"Ru(0001)": {"is": "bare Ru(0001)", "work_function_eV": {"r²SCAN+rVV10": 5.15}}, "hydroxylated Si₃N₄": {"is": "β-Si₃N₄(0001) with 6.0 OH and 6.0 NH per nm²", "note": "The crystal's own narrow channels run straight through the slab, to its held back. Its lowest empty level lies at its back.", "slab's_band_edges_from_the_vacuum_eV": {"r²SCAN+rVV10": {"highest_filled": -6.61, "lowest_empty": -1.92}, "HSE06-D3(BJ)": {"highest_filled": -7.25, "lowest_empty": -2.17}}}}, "precursor_on_the_clean_surfaces": {"Ru(0001)": {"cell": "1.01 nm², 64 atoms before the gas, 3×3 k-points and 540 eV", "whole_molecule": {"held_by": "9 bonds between its C and the face's Ru, 3 bonds between its O and the face's Ru and 3 bonds between its Ru and the face's Ru", "shortest_distances_Å": {"its C to the face's Ru": 2.13, "its O to the face's Ru": 2.13, "its Ru to the face's Ru": 2.76}, "its_most_stretched_bond": "C–O, by 9%", "bader_charge_of_the_bound_molecule_e": -1.48, "binding_energy_eV": {"r²SCAN+rVV10": -4.14, "rev-vdW-DF2": -3.49, "optB88-vdW": -3.22, "spread": "0.92 eV (22%)"}, "vibrations": "calculated", "desorption": {"log10_prefactor_per_second_at_250_C": 20.8, "log10_rate_constant_per_second": {"r²SCAN+rVV10": [-28.4, -19.0, -12.6], "rev-vdW-DF2": [-20.7, -12.7, -7.4], "optB88-vdW": [-17.4, -10.1, -5.1], "spread": [11.0, 8.9, 7.5]}}}, "fastest_reaction_by_r²SCAN+rVV10_at_250_C": {"equation": "Ru(dmbd)(CO)₃ → Ru(dmbd)(CO)₂* + CO*", "doubts": ["Some of these results are doubtful; see the notes after them."], "sort": "scission of its Ru–CO bond", "bader_charge_of_the_gas's_atoms_at_its_end_e": -1.04, "reaction_energy_eV": {"r²SCAN+rVV10": -4.6, "rev-vdW-DF2": -3.95, "optB88-vdW": -3.8, "spread": "0.80 eV (17%)"}, "vibrations": "calculated", "notes_on_the_results": {"doubts": ["No barrier was found on the path to its product, so its rate is an upper limit.", "Its reaction energy is that of a lower form of the product, to which no way was calculated."]}}, "log10_rate_of_the_fastest_reaction_per_site_per_second": {"r²SCAN+rVV10": [4.2, 4.1, 4.1], "rev-vdW-DF2": [4.2, 4.1, 4.1], "optB88-vdW": [4.2, 4.1, 4.1], "spread": [0.0, 0.0, 0.0]}, "other_reactions": [{"equation": "Ru(dmbd)(CO)₃ → C₉H₉O₃Ru* + H*, by C–H scission", "doubts": ["Some of these results are doubtful; see the notes after them."], "r²SCAN+rVV10": {"top_eV": -3.85, "reaction_energy_eV": -4.82}, "notes_on_the_results": {"doubts": ["In its product's settled form a further bond (Ru–C) is 43% longer than in the gas, and so has all but parted.", "Its reaction energy is that of a lower form of the product, to which no way was calculated."]}}]}, "hydroxylated Si₃N₄": {"cell": "1.50 nm², 150 atoms before the gas, 1×1 k-points and 540 eV", "whole_molecule": {"held_by": "1 hydrogen bond between its O and the face's H", "shortest_distances_Å": {"its O to the face's H": 2.27}, "bader_charge_of_the_bound_molecule_e": 0.0, "binding_energy_eV": {"r²SCAN+rVV10": -0.69, "rev-vdW-DF2": -0.54, "optB88-vdW": -0.79, "HSE06-D3(BJ)": -0.68, "ωB97M-V": -0.71, "spread": "0.25 eV (36%)"}, "vibrations": "calculated", "desorption": {"log10_prefactor_per_second_at_250_C": 18.3, "log10_rate_constant_per_second": {"r²SCAN+rVV10": [11.4, 12.7, "at once"], "rev-vdW-DF2": ["at once", "at once", "at once"], "optB88-vdW": [10.1, 11.7, 12.8], "HSE06-D3(BJ)": [11.5, 12.8, "at once"], "ωB97M-V": [11.1, 12.5, "at once"]}}}, "fastest_reaction_by_r²SCAN+rVV10_at_250_C": {"equation": "Ru(dmbd)(CO)₃ → Ru(dmbd)(CO)₂* + CO", "sort": "loss of its CO to the gas", "lengths_at_its_top_Å": {"Ru–C, parting": 2.64, "Ru–O, forming": 2.63}, "barrier_eV": {"r²SCAN+rVV10": 1.55, "rev-vdW-DF2": 1.56, "optB88-vdW": 1.48, "HSE06-D3(BJ)": 1.58, "ωB97M-V": 1.46, "spread": "0.12 eV (8%)"}, "top_eV": {"r²SCAN+rVV10": 0.86, "rev-vdW-DF2": 1.02, "optB88-vdW": 0.69, "HSE06-D3(BJ)": 0.9, "ωB97M-V": 0.75, "spread": "0.33 eV (38%)"}, "reaction_energy_with_the_by_product_in_the_gas_eV": {"r²SCAN+rVV10": 0.83, "rev-vdW-DF2": 0.98, "optB88-vdW": 0.7, "HSE06-D3(BJ)": 0.8, "ωB97M-V": 0.56, "spread": "0.42 eV (51%)"}, "desorption_barrier_of_the_by_product_eV": {"r²SCAN+rVV10": 0.16, "rev-vdW-DF2": 0.12, "optB88-vdW": 0.19, "HSE06-D3(BJ)": 0.17, "ωB97M-V": 0.2, "spread": "0.08 eV (50%)"}, "vibrations": "calculated and estimated", "log10_prefactor_per_second_at_250_C": 13.4}, "log10_rate_of_the_fastest_reaction_per_site_per_second": {"r²SCAN+rVV10": [-10.7, -9.9, -8.5], "rev-vdW-DF2": [-13.1, -11.4, -9.7], "optB88-vdW": [-9.1, -8.3, -7.1], "HSE06-D3(BJ)": [-11.9, -10.3, -8.8], "ωB97M-V": [-10.6, -8.8, -7.6], "spread": [4.0, 3.1, 2.6]}, "other_reactions": [{"equation": "O–H* + Ru(dmbd)(CO)₃ → O–Ru(CO)₃(dmbd·H)*", "doubts": ["Some of these results are doubtful; see the notes after them."], "r²SCAN+rVV10": {"top_eV": 0.54, "reaction_energy_eV": -0.49}, "notes_on_the_results": {"doubts": ["At 250 °C its product mostly falls back.", "Its saddle is very loose, or another motion's."]}}]}}, "co_reactant_on_the_clean_surface": {"Ru(0001)": {"cell": "1.01 nm², 64 atoms before the gas, 3×3 k-points and 510 eV", "doubts": ["Some of these results are doubtful; see the notes after them."], "whole_molecule": {"held_by": "2 bonds between its H and the face's Ru", "shortest_distances_Å": {"its H to the face's Ru": 1.7}, "its_most_stretched_bond": "H–H, by 28%", "bader_charge_of_the_bound_molecule_e": -0.07, "binding_energy_eV": {"r²SCAN+rVV10": -0.68, "rev-vdW-DF2": -0.51, "optB88-vdW": -0.43, "spread": "0.25 eV (37%)"}, "vibrations": "calculated", "desorption": {"log10_prefactor_per_second_at_250_C": 14.7, "log10_rate_constant_per_second": {"r²SCAN+rVV10": [7.1, 8.5, 9.5], "rev-vdW-DF2": [9.1, 10.2, 10.9], "optB88-vdW": [10.1, 11.0, 11.6], "spread": [3.0, 2.5, 2.1]}}}, "fastest_reaction_by_r²SCAN+rVV10_at_250_C": {"equation": "H₂ → H* + H*", "doubts": ["Some of these results are doubtful; see the notes after them."], "sort": "scission of its H–H bond", "lengths_at_its_top_Å": {"H–H, parting": 1.17}, "bader_charge_of_the_gas's_atoms_at_its_end_e": -0.56, "barrier_eV": {"r²SCAN+rVV10": 0.02, "rev-vdW-DF2": 0.03, "optB88-vdW": 0.04, "spread": "0.02 eV"}, "top_eV": {"r²SCAN+rVV10": -0.66, "rev-vdW-DF2": -0.48, "optB88-vdW": -0.38, "spread": "0.28 eV (42%)"}, "reaction_energy_eV": {"r²SCAN+rVV10": -1.38, "rev-vdW-DF2": -1.17, "optB88-vdW": -1.04, "spread": "0.34 eV (25%)"}, "vibrations": "calculated", "notes_on_the_results": {"doubts": ["By r²SCAN+rVV10 at 250 °C its H could return within a second, so its rate holds only if that H is carried off."]}}, "log10_rate_of_the_fastest_reaction_per_site_per_second": {"r²SCAN+rVV10": [6.3, 6.2, 6.2], "rev-vdW-DF2": [6.3, 6.2, 6.2], "optB88-vdW": [6.3, 6.2, 6.2], "spread": [0.0, 0.0, 0.0]}, "notes_on_the_results": {"doubts": ["The bound molecule has a bond far longer than in the gas (H–H, by 28%), so it's only loosely called whole."]}}}, "co_reactant_on_what_the_precursor_leaves_at_250_C": {"hydroxylated Si₃N₄": {"the_fragment": "It's the product of Ru(dmbd)(CO)₃ → Ru(dmbd)(CO)₂* + CO. The fragment is taken as given. By r²SCAN+rVV10 at 250 °C and 10 Pa it forms at 10^-9.9 s⁻¹ for each site. An atom that is called the face's may be the fragment's.", "cell": "1.50 nm², 171 atoms before the gas, 1×1 k-points and 540 eV", "whole_molecule": {"held_by": "no bond or hydrogen bond, going by distances", "shortest_distances_Å": {"its H to the face's O": 2.69}, "bader_charge_of_the_bound_molecule_e": 0.0, "binding_energy_eV": {"r²SCAN+rVV10": -0.08, "rev-vdW-DF2": -0.08, "optB88-vdW": -0.11, "HSE06-D3(BJ)": -0.1, "ωB97M-V": -0.09, "spread": "0.03 eV"}, "vibrations": "calculated", "desorption": {"log10_prefactor_per_second_at_250_C": 12.7, "log10_rate_constant_per_second": {"r²SCAN+rVV10": [12.9, 12.9, 12.9], "rev-vdW-DF2": [12.9, 12.8, 12.8], "optB88-vdW": [12.5, 12.6, 12.6], "HSE06-D3(BJ)": [12.7, 12.7, 12.7], "ωB97M-V": [12.7, 12.8, 12.7], "spread": [0.4, 0.3, 0.3]}}}, "fastest_reaction_by_r²SCAN+rVV10_at_250_C": {"equation": "Ru(dmbd)(CO)₂* + H₂ → Ru(dmbd)(CO)₂(H₂), which leaves the face", "doubts": ["Some of these results are doubtful; see the notes after them."], "sort": "displacement of the whole fragment from the face", "lengths_at_its_top_Å": {"Ru–O, parting": 3.07, "Ru–H, forming": 2.31}, "barrier_eV": {"r²SCAN+rVV10": 0.47, "rev-vdW-DF2": 0.45, "optB88-vdW": 0.48, "HSE06-D3(BJ)": 0.46, "ωB97M-V": 0.48, "spread": "0.03 eV (6%)"}, "top_eV": {"r²SCAN+rVV10": 0.4, "rev-vdW-DF2": 0.37, "optB88-vdW": 0.37, "HSE06-D3(BJ)": 0.36, "ωB97M-V": 0.38, "spread": "0.04 eV (10%)"}, "reaction_energy_with_the_by_product_in_the_gas_eV": {"r²SCAN+rVV10": 0.39, "rev-vdW-DF2": 0.25, "optB88-vdW": 0.55, "HSE06-D3(BJ)": 0.28, "ωB97M-V": 0.31, "spread": "0.30 eV (77%)"}, "desorption_barrier_of_the_by_product_eV": {"r²SCAN+rVV10": 0.61, "rev-vdW-DF2": 0.46, "optB88-vdW": 0.66, "HSE06-D3(BJ)": 0.6, "ωB97M-V": 0.63, "spread": "0.20 eV (33%)"}, "vibrations": "calculated", "log10_prefactor_per_second_at_250_C": 12.4, "notes_on_the_results": {"doubts": ["Its saddle is very loose, or another motion's."]}}, "log10_rate_of_the_fastest_reaction_per_site_per_second": {"r²SCAN+rVV10": [0.1, 1.1, 1.9], "rev-vdW-DF2": [0.5, 1.4, 2.1], "optB88-vdW": [0.4, 1.4, 2.1], "HSE06-D3(BJ)": [0.6, 1.5, 2.2], "ωB97M-V": [0.2, 1.3, 2.0], "spread": [0.5, 0.4, 0.3]}, "other_reactions": [{"equation": "Ru(dmbd)(CO)₂* + H₂ → RuH(CO)₂(dmbd·H)*", "doubts": ["Its top is the highest structure on the lowest way through all that DFT's search calculated, and may be no true saddle.", "Some of these results are doubtful; see the notes after them."], "r²SCAN+rVV10": {"top_eV": 0.4, "reaction_energy_eV": -0.63}, "notes_on_the_results": {"doubts": ["At 250 °C its product mostly falls back.", "A stretch of that way, between two like minima, has no located saddle, and a higher one may lie there.", "Its reaction energy is that of a lower form of the product, to which no way was calculated."]}}, {"equation": "Ru(dmbd)(CO)₂* + H₂ → Ru(dmbd)(CO)(H₂)* + CO", "r²SCAN+rVV10": {"top_eV": 1.58, "reaction_energy_with_the_by_product_in_the_gas_eV": 1.42}}]}}, "comparison": {"about": "These are calculated steps on ideal slabs, and no forecast of whether or where a film grows, even where the methods agree. A rule that we built on such steps called 22 of 50 published cases of selective deposition rightly (44%), where always saying “no selectivity” gets 25. What follows comes from the same states as the rates above. The precursor's uptake is how often an empty site gains it for at least a second. Where the bound molecule stays that long, every collision is assumed to count, less any that a calculated saddle before that state turns back. Otherwise it's the collisions times the chance of its likeliest reaction that leaves its central atom there. It has a range where a product can fall back or carry that atom off, or where the whole molecule, if it ignored its neighbours, would fill most sites but leaves within a second, as the further step that uses that state up takes a second or no time. Where r²SCAN+rVV10 has a by-product leave within that second, its calculated exit is the further step, and gives no range.", "log10_of_the_precursor's_uptake_on_Ru(0001)_over_that_on_hydroxylated Si₃N₄": {"r²SCAN+rVV10": ["13.5 to 14.8", "12.0 to 14.0", "11.0 to 12.6"], "rev-vdW-DF2": ["14.7 to 17.2", "13.0 to 15.6", "11.8 to 13.9"], "optB88-vdW": ["11.6 to 13.3", "10.5 to 12.4", "9.7 to 11.2"], "spread": [3.9, 3.2, 2.7]}, "at_250_C": "By r²SCAN+rVV10, on Ru(0001) the precursor binds by 4.1 eV and stays, and is assumed to be taken up at every collision, which is an upper limit, as any barrier on its way in is left out. On hydroxylated Si₃N₄ the precursor is taken up by reacting (Ru(dmbd)(CO)₃ → Ru(dmbd)(CO)₂* + CO), at about 10^-10 s⁻¹, or at about 10^-8 s⁻¹ if the product of another path (O–H* + Ru(dmbd)(CO)₃ → O–Ru(CO)₃(dmbd·H)*), which can fall back, is used up at once. Its calculated uptake is at least tenfold faster on Ru(0001) by all 3 methods."}}